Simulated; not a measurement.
{"material": "Pt₂Si on AlP(110)", "family": "semiconductors under one contact", "design": {"semiconductor": "AlP", "face": "(110)", "contact": "Pt2Si"}, "name": "Pt₂Si on AlP(110)", "semiconductor": "AlP", "semiconductor_face": "(110)", "contact": "Pt2Si", "contact_structure": "ThH₂ type", "contact_space_group": "I4/mmm", "spin": "none, so any magnetic order is left out", "terminating_element": null, "segregated_element": null, "method": "Periodic cells of alternating semiconductor and contact, each with two interfaces and its own orientation of the contact, which takes the strain. The learned potential PET-MAD chose each cell's endings and arrangement. Our DFT code then relaxed all but the semiconductor's middle in r²SCAN (PAW, 480 eV). A barrier joins r²SCAN's Fermi level to the bulk's HSE06 band edges through the electrostatic potential in that middle, with spin–orbit coupling in the valence edge. It and the interface energy are means of the cell's two interfaces. The interface energy is against the bulk semiconductor and the strained contact, whose strain energy is the learned potential's, at the chemical potentials given, which are in the middle of any range that is left free, and against the pure element for any added atoms. That with no reservoir has each cell at the potentials that favour it least, of those that the two crystals allow. A relaxation has settled once its forces are under 0.12 eV/Å and the next step promises under 0.03 eV, or once they are under 0.35 eV/Å and two steps have gained under 0.03 eV.", "check_against_measurements": {"summary": "The calculated electron barriers were compared with 84 published values, for cleanly laid metals and a few silicides on 16 semiconductors, and their difference between two semiconductors under one contact was 0.42 eV off (root mean square), or 0.38 eV without two partly finished cases. Diamond, SiC, GaN and ZnO were then set aside, as their barriers had been 0.6 to 1.2 eV off in separate checks of changing the contact, and on the other eleven it was 0.30 eV off, against 0.58 eV for predicting none, with barriers that were 0.16 eV too low on average, and nearly 0.4 eV on ZnS, ZnTe and CdTe. The difference between two contacts on one III–V crystal was worse than predicting none, and so was that between two nitrides or other such compounds on Si or Ge. On Ge, counting a later comparison, six of the seven contacts that were calculated under 0.35 eV measure 0.49 to 0.60. The ordered alloys, InAs, GaSb, AlSb, AlP, BP, BAs, BeTe, CdSe, the polar faces of CdS, compound contacts on any of these but Si and Ge, hole barriers, interface energies and the effect of changing the face are unchecked.", "properties": {"electron barrier": {"bar": "missed, with an error in a change of 0.42 eV, against a bar of 0.40 and 1.50 for predicting no change, once two partly finished cases are counted", "least_change_taken_as_resolved": "0.45 eV"}}, "failed": {"a barrier's change between two contacts on one III–V crystal": "an error in a change of 0.22 eV, against a bar of 0.40 and 0.17 for predicting no change", "a barrier's change between two nitrides or other such compounds on Si or Ge": "an error in a change of 0.36 eV, against a bar of 0.40 and 0.26 for predicting no change"}}, "notes": ["every interface is clean and at 0 K; the search lets the outer 3 to 4 Å of each crystal mix, which for a reactive metal can take up most or all of the contact, as that may be only 11 Å thick", "the search is short and can miss the lowest arrangement, and the barriers have no image lowering or band bending", "the k-mesh is shifted to leave out the zone's centre, so states at a band's very edge aren't sampled; a negative barrier means that the Fermi level lies in the band, and its size is rough", "VASP supplied the band edges' small steps from the k-mesh to the true extrema, and the spin–orbit shift"], "caution": "Some of these results are doubtful; see the notes after them.", "electron_barrier_eV": 0.9, "hole_barrier_eV": 1.36, "hse06_band_gap_eV": 2.26, "interface_energy_J_per_m2": 0.5, "interface_energy_with_no_reservoir_J_per_m2": 1.43, "values_are": "means over the cells", "cells_without_a_result": 0, "barrier_standard_error_eV": 0.14, "barrier_standard_error_is": "from the difference between a cell's two interfaces", "chemical_potentials_against_the_elements_eV": {"Al": -0.75, "P": -0.75, "Pt": -0.58, "Si": -1.16}, "cells": [{"contact_face": "(110)", "contact_strains_percent": [-1.9, -2.6], "area_angstrom2": 63.5, "formula": "Al43P38Pt41Si16", "electron_barrier_eV": 1.0, "hole_barrier_eV": 1.26, "interface_energy_J_per_m2": 0.52, "rough_electron_barriers_at_the_semiconductors_upper_and_lower_faces_from_the_field_in_its_middle_eV": [1.3, 0.7], "k_mesh": [6, 2, 1], "largest_force_eV_per_angstrom": 0.084, "relaxation_settled": true, "thickest_mixed_layer_angstrom": 2.4, "contact_atoms": 57, "contact_atoms_over_3.6_angstrom_from_the_semiconductors": 38, "structure_from_the_learned_potential": {"lattice_angstrom": [[0.0, 5.472, 0.0], [-11.608, 0.0, 0.0], [1.631, 0.433, 40.212]], "species": ["Pt", "Pt", "Pt", "Pt", "Pt", "Pt", "Pt", "Pt", "Si", "Si", "Si", "Si", "Pt", "Pt", "Pt", "Pt", "Pt", "Pt", "Pt", "P", "Pt", "Al", "Al", "P", "Al", "Al", "Al", "P", "P", "Al", "P", "P", "P", "Al", "P", "Al", "Al", "Al", "Al", "Al", "P", "P", "P", "Al", "P", "Al", "P", "Al", "P", "Al", "P", "Al", "P", "Al", "P", "Al", "P", "Al", "P", "Al", "P", "Al", "P", "Al", "P", "Al", "P", "Al", "P", "Al", "P", "Al", "P", "Al", "P", "Al", "P", "Al", "P", "Al", "P", "Al", "P", "Al", "P", "P", "P", "P", "Al", "Al", "Al", "Pt", "P", "P", "P", "Al", "Al", "Al", "Al", "Al", "Al", "Al", "Pt", "Pt", "Pt", "Pt", "Pt", "Pt", "Pt", "Pt", "Si", "Si", "Si", "Si", "Pt", "Pt", "Pt", "Pt", "Pt", "Pt", "Pt", "Pt", "Si", "Si", "Si", "Si", "Pt", "Pt", "Pt", "Pt", "Pt", "Pt", "Pt", "Pt", "Si", "Si", "Si", "Si"], "cartesian_positions_angstrom": [[-3.1, 3.582, -18.256], [-3.095, 0.847, -18.235], [-0.165, 3.586, -18.23], [-0.158, 0.865, -18.2], [-8.907, 3.586, -18.172], [-6.012, 0.836, -18.164], [-6.018, 3.572, -18.148], [-8.907, 0.858, -18.136], [-1.597, 4.963, -16.795], [-7.465, 4.984, -16.726], [-4.569, 2.199, -16.729], [-10.307, 2.203, -16.657], [-3.035, 3.51, -15.436], [-9.128, 3.956, -15.346], [-3.037, 0.795, -15.341], [-0.242, 3.61, -15.295], [-5.913, 0.728, -15.254], [-0.188, 0.903, -15.252], [-6.197, 3.474, -15.167], [-1.723, 2.194, -14.01], [-9.265, 1.556, -13.911], [-4.385, 4.789, -13.872], [-7.728, 5.024, -13.604], [-6.935, 1.942, -13.552], [-10.667, 5.01, -13.568], [-1.886, 2.824, -11.714], [-9.569, 2.613, -11.691], [-3.959, 4.055, -11.658], [-11.48, 4.078, -11.565], [-5.945, 2.732, -11.488], [-7.765, 4.176, -11.422], [-1.92, 1.36, -9.809], [-9.664, 1.392, -9.651], [-3.871, 5.464, -9.722], [-5.8, 1.341, -9.619], [-11.561, 5.477, -9.673], [-7.761, 5.517, -9.534], [-1.929, 2.713, -7.802], [-9.687, 2.76, -7.722], [-5.78, 2.748, -7.708], [-3.844, 4.108, -7.773], [-0.017, 4.115, -7.742], [-7.731, 4.089, -7.677], [-0.01, 0.002, -5.798], [-1.936, 1.379, -5.834], [-7.738, 0.015, -5.777], [-9.681, 1.366, -5.809], [-3.853, -0.006, -5.811], [-5.787, 1.361, -5.799], [-9.673, 2.736, -3.869], [0.0, 4.104, -3.869], [-5.804, 2.736, -3.869], [-7.738, 4.104, -3.869], [-1.935, 2.736, -3.869], [-3.869, 4.104, -3.869], [-7.738, 0.0, -1.935], [-9.673, 1.368, -1.935], [-3.869, 0.0, -1.935], [-5.804, 1.368, -1.935], [0.0, 0.0, -1.935], [-1.935, 1.368, -1.935], [-5.804, 2.736, 0.0], [-7.738, 4.104, 0.0], [-1.935, 2.736, 0.0], [-3.869, 4.104, 0.0], [-9.673, 2.736, 0.0], [-11.608, 4.104, 0.0], [-3.869, 0.0, 1.935], [-5.804, 1.368, 1.935], [0.0, 0.0, 1.935], [-1.935, 1.368, 1.935], [-7.738, 0.0, 1.935], [-9.673, 1.368, 1.935], [-1.935, 2.736, 3.869], [-3.869, 4.104, 3.869], [-9.673, 2.736, 3.869], [-11.608, 4.104, 3.869], [-5.804, 2.736, 3.869], [-7.738, 4.104, 3.869], [-0.004, -0.024, 5.826], [-1.939, 1.355, 5.786], [-7.746, 0.0, 5.817], [-9.674, 1.354, 5.783], [-3.866, -0.001, 5.818], [-5.806, 1.361, 5.802], [-11.612, 4.073, 7.758], [-3.878, 4.114, 7.77], [-7.738, 4.116, 7.769], [-5.809, 2.779, 7.692], [-9.675, 2.74, 7.71], [-1.94, 2.738, 7.716], [-11.616, 5.681, 9.462], [-9.642, 1.366, 9.63], [-1.979, 1.363, 9.637], [-5.81, 1.468, 9.669], [-3.856, 5.42, 9.777], [-7.768, 5.422, 9.777], [-9.098, 2.504, 11.59], [-2.534, 2.502, 11.596], [-5.809, 3.104, 11.6], [-0.014, 5.385, 11.808], [-5.814, 0.38, 11.857], [-3.821, 4.516, 12.092], [-7.804, 4.51, 12.092], [-10.207, 3.977, 13.334], [-1.427, 3.976, 13.343], [-4.285, 1.651, 13.335], [-7.349, 1.652, 13.328], [-1.436, 1.237, 13.419], [-10.197, 1.239, 13.415], [-8.609, 5.332, 14.597], [-3.02, 5.334, 14.612], [-0.014, 2.634, 14.804], [-5.815, 2.666, 14.859], [-7.276, 4.03, 16.16], [-4.357, 4.029, 16.166], [-4.344, 1.271, 16.217], [-7.294, 1.271, 16.197], [-10.147, 4.03, 16.223], [-1.49, 4.025, 16.234], [-1.48, 1.272, 16.272], [-10.158, 1.275, 16.268], [-5.815, 5.364, 17.641], [-8.705, 2.668, 17.653], [-0.011, 5.384, 17.661], [-2.932, 2.663, 17.668], [-4.384, 4.008, 19.142], [-7.26, 1.276, 19.086], [-10.154, 4.024, 19.108], [-1.471, 1.281, 19.123], [-4.382, 1.274, 19.128], [-7.257, 4.012, 19.135], [-10.157, 1.286, 19.129], [-1.472, 4.02, 19.111], [-5.839, 2.632, 20.595], [-8.688, 5.404, 20.568], [-0.0, 2.654, 20.556], [-2.938, 5.38, 20.572]]}, "structure_relaxed_in_r2scan": {"lattice_angstrom": [[0.0, 5.472, 0.0], [-11.608, 0.0, 0.0], [1.655, 0.418, 40.128]], "species": ["Pt", "Pt", "Pt", "Pt", "Pt", "Pt", "Pt", "Pt", "Si", "Si", "Si", "Si", "Pt", "Pt", "Pt", "Pt", "Pt", "Pt", "Pt", "P", "Pt", "Al", "Al", "P", "Al", "Al", "Al", "P", "P", "Al", "P", "P", "P", "Al", "P", "Al", "Al", "Al", "Al", "Al", "P", "P", "P", "Al", "P", "Al", "P", "Al", "P", "Al", "P", "Al", "P", "Al", "P", "Al", "P", "Al", "P", "Al", "P", "Al", "P", "Al", "P", "Al", "P", "Al", "P", "Al", "P", "Al", "P", "Al", "P", "Al", "P", "Al", "P", "Al", "P", "Al", "P", "Al", "P", "P", "P", "P", "Al", "Al", "Al", "Pt", "P", "P", "P", "Al", "Al", "Al", "Al", "Al", "Al", "Al", "Pt", "Pt", "Pt", "Pt", "Pt", "Pt", "Pt", "Pt", "Si", "Si", "Si", "Si", "Pt", "Pt", "Pt", "Pt", "Pt", "Pt", "Pt", "Pt", "Si", "Si", "Si", "Si", "Pt", "Pt", "Pt", "Pt", "Pt", "Pt", "Pt", "Pt", "Si", "Si", "Si", "Si"], "cartesian_positions_angstrom": [[-3.117, 3.579, -18.231], [-3.119, 0.846, -18.21], [-0.196, 3.59, -18.226], [-0.19, 0.87, -18.191], [-8.918, 3.59, -18.161], [-6.021, 0.836, -18.148], [-6.024, 3.576, -18.106], [-8.919, 0.857, -18.105], [-1.623, 4.968, -16.782], [-7.485, 4.977, -16.712], [-4.564, 2.191, -16.708], [-10.337, 2.231, -16.697], [-3.048, 3.507, -15.412], [-9.17, 3.961, -15.359], [-3.049, 0.799, -15.333], [-0.275, 3.61, -15.319], [-5.955, 0.72, -15.254], [-0.159, 0.912, -15.299], [-6.164, 3.459, -15.165], [-1.706, 2.16, -14.03], [-9.224, 1.567, -13.914], [-4.384, 4.8, -13.867], [-7.723, 4.987, -13.638], [-6.919, 1.938, -13.537], [-10.686, 5.014, -13.601], [-1.877, 2.82, -11.719], [-9.562, 2.624, -11.703], [-3.948, 4.053, -11.663], [-11.475, 4.077, -11.588], [-5.925, 2.735, -11.488], [-7.752, 4.175, -11.444], [-1.912, 1.361, -9.814], [-9.658, 1.395, -9.67], [-3.862, 5.462, -9.73], [-5.79, 1.342, -9.619], [-11.554, 5.474, -9.688], [-7.753, 5.515, -9.549], [-1.924, 2.709, -7.81], [-9.683, 2.759, -7.734], [-5.774, 2.749, -7.714], [-3.838, 4.11, -7.777], [-0.013, 4.114, -7.752], [-7.728, 4.089, -7.685], [-0.008, -0.002, -5.803], [-1.931, 1.381, -5.836], [-7.736, 0.013, -5.781], [-9.68, 1.37, -5.813], [-3.849, -0.008, -5.814], [-5.785, 1.363, -5.8], [-9.673, 2.736, -3.869], [0.0, 4.104, -3.869], [-5.804, 2.736, -3.869], [-7.738, 4.104, -3.869], [-1.935, 2.736, -3.869], [-3.869, 4.104, -3.869], [-7.738, 0.0, -1.935], [-9.673, 1.368, -1.935], [-3.869, 0.0, -1.935], [-5.804, 1.368, -1.935], [0.0, 0.0, -1.935], [-1.935, 1.368, -1.935], [-5.804, 2.736, 0.0], [-7.738, 4.104, 0.0], [-1.935, 2.736, 0.0], [-3.869, 4.104, 0.0], [-9.673, 2.736, 0.0], [-11.608, 4.104, 0.0], [-3.869, 0.0, 1.935], [-5.804, 1.368, 1.935], [0.0, 0.0, 1.935], [-1.935, 1.368, 1.935], [-7.738, 0.0, 1.935], [-9.673, 1.368, 1.935], [-1.935, 2.736, 3.869], [-3.869, 4.104, 3.869], [-9.673, 2.736, 3.869], [-11.608, 4.104, 3.869], [-5.804, 2.736, 3.869], [-7.738, 4.104, 3.869], [0.001, -0.021, 5.827], [-1.934, 1.362, 5.796], [-7.744, 0.002, 5.822], [-9.67, 1.357, 5.789], [-3.862, 0.006, 5.822], [-5.804, 1.369, 5.806], [-11.596, 4.062, 7.733], [-3.874, 4.137, 7.789], [-7.734, 4.132, 7.791], [-5.803, 2.793, 7.689], [-9.661, 2.739, 7.714], [-1.941, 2.752, 7.723], [-11.632, 5.668, 9.45], [-9.648, 1.38, 9.652], [-1.986, 1.399, 9.664], [-5.807, 1.486, 9.682], [-3.85, 5.438, 9.8], [-7.771, 5.44, 9.797], [-9.157, 2.542, 11.599], [-2.492, 2.548, 11.612], [-5.812, 3.123, 11.592], [-0.023, 5.396, 11.82], [-5.816, 0.405, 11.849], [-3.836, 4.53, 12.122], [-7.797, 4.524, 12.118], [-10.215, 3.985, 13.361], [-1.427, 3.982, 13.368], [-4.275, 1.686, 13.328], [-7.365, 1.692, 13.304], [-1.455, 1.236, 13.423], [-10.19, 1.238, 13.419], [-8.626, 5.336, 14.606], [-3.007, 5.337, 14.625], [-0.018, 2.606, 14.805], [-5.821, 2.637, 14.87], [-7.282, 4.018, 16.142], [-4.359, 4.018, 16.148], [-4.354, 1.26, 16.227], [-7.291, 1.253, 16.187], [-10.16, 4.016, 16.223], [-1.475, 4.016, 16.228], [-1.49, 1.256, 16.264], [-10.152, 1.254, 16.265], [-5.818, 5.353, 17.625], [-8.711, 2.652, 17.622], [-0.016, 5.38, 17.638], [-2.923, 2.657, 17.639], [-4.377, 3.998, 19.118], [-7.259, 1.271, 19.069], [-10.164, 4.012, 19.07], [-1.473, 1.272, 19.091], [-4.371, 1.267, 19.109], [-7.26, 4.002, 19.098], [-10.16, 1.274, 19.1], [-1.462, 4.01, 19.075], [-5.826, 2.622, 20.552], [-8.691, 5.389, 20.517], [-0.008, 2.634, 20.506], [-2.927, 5.36, 20.528]]}}, {"contact_face": "(001)", "contact_strains_percent": [4.1, -1.9], "area_angstrom2": 63.5, "formula": "Al41P38Pt39Si16", "electron_barrier_eV": 0.71, "hole_barrier_eV": 1.54, "interface_energy_J_per_m2": 0.74, "rough_electron_barriers_at_the_semiconductors_upper_and_lower_faces_from_the_field_in_its_middle_eV": [0.77, 0.66], "k_mesh": [6, 2, 1], "largest_force_eV_per_angstrom": 0.082, "relaxation_settled": true, "thickest_mixed_layer_angstrom": 0.1, "contact_atoms": 55, "contact_atoms_over_3.6_angstrom_from_the_semiconductors": 36, "structure_from_the_learned_potential": {"lattice_angstrom": [[0.0, 5.472, 0.0], [-11.608, 0.0, 0.0], [-4.149, 0.822, 38.805]], "species": ["Pt", "Pt", "Pt", "Pt", "Pt", "Pt", "Pt", "Pt", "Si", "Si", "Si", "Si", "Pt", "Pt", "Pt", "Pt", "Pt", "Pt", "Pt", "P", "Pt", "Al", "Al", "P", "Al", "Al", "Al", "P", "P", "Al", "P", "P", "P", "Al", "P", "Al", "Al", "Al", "Al", "Al", "P", "P", "P", "Al", "P", "Al", "P", "Al", "P", "Al", "P", "Al", "P", "Al", "P", "Al", "P", "Al", "P", "Al", "P", "Al", "P", "Al", "P", "Al", "P", "Al", "P", "Al", "P", "Al", "P", "Al", "P", "Al", "P", "Al", "P", "Al", "P", "Al", "P", "Al", "P", "P", "P", "Al", "Al", "Al", "P", "P", "Al", "Al", "P", "P", "Al", "Al", "Al", "Pt", "Pt", "Pt", "Pt", "Pt", "Pt", "Pt", "Si", "Si", "Si", "Si", "Pt", "Pt", "Pt", "Pt", "Pt", "Pt", "Pt", "Pt", "Si", "Si", "Si", "Si", "Pt", "Pt", "Pt", "Pt", "Pt", "Pt", "Pt", "Pt", "Si", "Si", "Si", "Si"], "cartesian_positions_angstrom": [[-3.1, 3.582, -18.257], [-3.093, 0.848, -18.223], [-0.173, 3.586, -18.226], [-0.167, 0.867, -18.178], [-8.915, 3.584, -18.172], [-6.008, 0.831, -18.167], [-6.016, 3.568, -18.15], [-8.914, 0.855, -18.136], [-1.602, 4.962, -16.783], [-7.466, 4.981, -16.732], [-4.57, 2.195, -16.726], [-10.31, 2.199, -16.65], [-3.039, 3.507, -15.432], [-9.129, 3.954, -15.35], [-3.041, 0.792, -15.323], [-0.244, 3.609, -15.29], [-5.916, 0.722, -15.255], [-0.19, 0.901, -15.235], [-6.2, 3.468, -15.174], [-1.724, 2.197, -14.004], [-9.264, 1.553, -13.909], [-4.394, 4.782, -13.867], [-7.73, 5.019, -13.604], [-6.935, 1.94, -13.554], [-10.662, 5.002, -13.562], [-1.888, 2.822, -11.708], [-9.568, 2.61, -11.689], [-3.96, 4.052, -11.658], [-11.48, 4.072, -11.563], [-5.945, 2.727, -11.489], [-7.764, 4.172, -11.423], [-1.916, 1.358, -9.806], [-9.664, 1.392, -9.65], [-3.871, 5.467, -9.726], [-5.801, 1.341, -9.618], [-11.558, 5.475, -9.672], [-7.761, 5.515, -9.536], [-1.93, 2.714, -7.803], [-9.686, 2.762, -7.721], [-5.78, 2.75, -7.708], [-3.844, 4.113, -7.774], [-0.018, 4.113, -7.739], [-7.73, 4.09, -7.677], [-0.011, 0.001, -5.799], [-1.934, 1.379, -5.834], [-7.738, 0.015, -5.777], [-9.682, 1.368, -5.807], [-3.853, -0.006, -5.811], [-5.788, 1.362, -5.797], [-9.673, 2.736, -3.869], [0.0, 4.104, -3.869], [-5.804, 2.736, -3.869], [-7.738, 4.104, -3.869], [-1.935, 2.736, -3.869], [-3.869, 4.104, -3.869], [-7.738, 0.0, -1.935], [-9.673, 1.368, -1.935], [-3.869, 0.0, -1.935], [-5.804, 1.368, -1.935], [0.0, 0.0, -1.935], [-1.935, 1.368, -1.935], [-5.804, 2.736, 0.0], [-7.738, 4.104, 0.0], [-1.935, 2.736, 0.0], [-3.869, 4.104, 0.0], [-9.673, 2.736, 0.0], [-11.608, 4.104, 0.0], [-3.869, 0.0, 1.935], [-5.804, 1.368, 1.935], [0.0, 0.0, 1.935], [-1.935, 1.368, 1.935], [-7.738, 0.0, 1.935], [-9.673, 1.368, 1.935], [-1.935, 2.736, 3.869], [-3.869, 4.104, 3.869], [-9.673, 2.736, 3.869], [-11.608, 4.104, 3.869], [-5.804, 2.736, 3.869], [-7.738, 4.104, 3.869], [-0.001, -0.028, 5.847], [-1.906, 1.37, 5.815], [-7.764, 0.011, 5.783], [-9.701, 1.371, 5.815], [-3.848, 0.016, 5.778], [-5.807, 1.332, 5.776], [-7.755, 4.043, 7.66], [-3.857, 4.038, 7.642], [-5.81, 2.739, 7.65], [-1.878, 2.772, 7.727], [-9.738, 2.772, 7.729], [-11.613, 4.188, 7.895], [-5.787, 1.287, 9.5], [-3.923, 5.296, 9.606], [-7.672, 5.307, 9.628], [-9.581, 1.295, 9.59], [-2.062, 1.334, 9.611], [-0.028, 5.389, 10.086], [-8.194, 2.548, 11.158], [-3.621, 2.504, 11.209], [-10.177, 4.286, 11.887], [-5.928, 1.589, 11.85], [-1.469, 4.32, 11.894], [-7.262, 4.575, 11.946], [-4.363, 4.658, 11.946], [-1.471, 1.595, 11.943], [-10.254, 1.538, 11.945], [-11.621, 3.07, 13.337], [-8.791, 0.249, 13.346], [-2.809, 0.252, 13.384], [-5.776, 3.268, 13.452], [-7.253, 1.694, 14.665], [-4.331, 1.705, 14.71], [-10.167, 1.651, 14.785], [-1.43, 1.66, 14.784], [-7.307, 4.447, 14.844], [-10.176, 4.377, 14.879], [-4.29, 4.458, 14.86], [-1.416, 4.383, 14.896], [-5.801, 0.361, 16.222], [-2.915, 2.998, 16.259], [-11.592, 0.298, 16.296], [-8.682, 2.99, 16.244], [-4.344, 4.416, 17.696], [-1.451, 1.661, 17.686], [-10.149, 4.388, 17.756], [-7.236, 1.67, 17.693], [-4.358, 1.672, 17.723], [-1.446, 4.392, 17.758], [-10.146, 1.662, 17.719], [-7.249, 4.411, 17.686], [-8.704, 0.296, 19.163], [-5.788, 3.051, 19.152], [-2.881, 0.321, 19.169], [-11.619, 3.018, 19.194]]}, "structure_relaxed_in_r2scan": {"lattice_angstrom": [[0.0, 5.472, 0.0], [-11.608, 0.0, 0.0], [-4.14, 0.827, 38.678]], "species": ["Pt", "Pt", "Pt", "Pt", "Pt", "Pt", "Pt", "Pt", "Si", "Si", "Si", "Si", "Pt", "Pt", "Pt", "Pt", "Pt", "Pt", "Pt", "P", "Pt", "Al", "Al", "P", "Al", "Al", "Al", "P", "P", "Al", "P", "P", "P", "Al", "P", "Al", "Al", "Al", "Al", "Al", "P", "P", "P", "Al", "P", "Al", "P", "Al", "P", "Al", "P", "Al", "P", "Al", "P", "Al", "P", "Al", "P", "Al", "P", "Al", "P", "Al", "P", "Al", "P", "Al", "P", "Al", "P", "Al", "P", "Al", "P", "Al", "P", "Al", "P", "Al", "P", "Al", "P", "Al", "P", "P", "P", "Al", "Al", "Al", "P", "P", "Al", "Al", "P", "P", "Al", "Al", "Al", "Pt", "Pt", "Pt", "Pt", "Pt", "Pt", "Pt", "Si", "Si", "Si", "Si", "Pt", "Pt", "Pt", "Pt", "Pt", "Pt", "Pt", "Pt", "Si", "Si", "Si", "Si", "Pt", "Pt", "Pt", "Pt", "Pt", "Pt", "Pt", "Pt", "Si", "Si", "Si", "Si"], "cartesian_positions_angstrom": [[-3.108, 3.572, -18.225], [-3.106, 0.836, -18.223], [-0.189, 3.578, -18.199], [-0.187, 0.858, -18.169], [-8.923, 3.574, -18.146], [-6.011, 0.816, -18.149], [-6.015, 3.56, -18.108], [-8.923, 0.842, -18.104], [-1.62, 4.957, -16.77], [-7.486, 4.961, -16.708], [-4.557, 2.17, -16.714], [-10.33, 2.206, -16.668], [-3.062, 3.506, -15.403], [-9.181, 3.962, -15.358], [-3.045, 0.797, -15.327], [-0.283, 3.612, -15.291], [-5.969, 0.713, -15.266], [-0.18, 0.918, -15.266], [-6.148, 3.45, -15.182], [-1.719, 2.172, -14.014], [-9.233, 1.557, -13.922], [-4.398, 4.807, -13.87], [-7.72, 4.982, -13.655], [-6.922, 1.939, -13.549], [-10.692, 5.013, -13.588], [-1.887, 2.829, -11.711], [-9.567, 2.612, -11.712], [-3.96, 4.059, -11.663], [-11.476, 4.071, -11.577], [-5.934, 2.735, -11.498], [-7.762, 4.174, -11.456], [-1.918, 1.361, -9.809], [-9.662, 1.395, -9.667], [-3.871, 5.466, -9.732], [-5.798, 1.345, -9.622], [-11.557, 5.475, -9.688], [-7.758, 5.514, -9.561], [-1.928, 2.712, -7.812], [-9.686, 2.76, -7.737], [-5.78, 2.751, -7.719], [-3.843, 4.112, -7.778], [-0.016, 4.116, -7.748], [-7.732, 4.092, -7.689], [-0.011, 0.0, -5.805], [-1.934, 1.383, -5.834], [-7.738, 0.013, -5.786], [-9.682, 1.371, -5.81], [-3.852, -0.007, -5.817], [-5.788, 1.365, -5.8], [-9.673, 2.736, -3.869], [0.0, 4.104, -3.869], [-5.804, 2.736, -3.869], [-7.738, 4.104, -3.869], [-1.935, 2.736, -3.869], [-3.869, 4.104, -3.869], [-7.738, 0.0, -1.935], [-9.673, 1.368, -1.935], [-3.869, 0.0, -1.935], [-5.804, 1.368, -1.935], [0.0, 0.0, -1.935], [-1.935, 1.368, -1.935], [-5.804, 2.736, 0.0], [-7.738, 4.104, 0.0], [-1.935, 2.736, 0.0], [-3.869, 4.104, 0.0], [-9.673, 2.736, 0.0], [-11.608, 4.104, 0.0], [-3.869, 0.0, 1.935], [-5.804, 1.368, 1.935], [0.0, 0.0, 1.935], [-1.935, 1.368, 1.935], [-7.738, 0.0, 1.935], [-9.673, 1.368, 1.935], [-1.935, 2.736, 3.869], [-3.869, 4.104, 3.869], [-9.673, 2.736, 3.869], [-11.608, 4.104, 3.869], [-5.804, 2.736, 3.869], [-7.738, 4.104, 3.869], [0.008, -0.021, 5.853], [-1.905, 1.373, 5.815], [-7.752, 0.008, 5.801], [-9.686, 1.378, 5.817], [-3.846, 0.02, 5.789], [-5.803, 1.344, 5.787], [-7.74, 4.069, 7.702], [-3.848, 4.049, 7.652], [-5.802, 2.751, 7.679], [-1.875, 2.77, 7.74], [-9.721, 2.767, 7.751], [-11.603, 4.179, 7.879], [-5.712, 1.31, 9.545], [-3.871, 5.294, 9.631], [-7.631, 5.354, 9.683], [-9.6, 1.244, 9.574], [-2.016, 1.308, 9.598], [-0.051, 5.332, 10.072], [-8.417, 2.676, 11.084], [-3.648, 2.548, 11.221], [-10.22, 4.29, 11.91], [-6.183, 1.621, 11.861], [-1.499, 4.324, 11.897], [-7.235, 4.513, 11.964], [-4.391, 4.679, 11.975], [-1.55, 1.601, 11.959], [-10.299, 1.509, 11.991], [-11.65, 3.043, 13.314], [-8.769, 0.246, 13.318], [-2.798, 0.237, 13.398], [-5.734, 3.222, 13.461], [-7.23, 1.672, 14.647], [-4.311, 1.688, 14.731], [-10.162, 1.643, 14.787], [-1.419, 1.651, 14.781], [-7.267, 4.432, 14.818], [-10.16, 4.372, 14.829], [-4.3, 4.451, 14.847], [-1.414, 4.372, 14.866], [-5.795, 0.342, 16.196], [-2.894, 3.011, 16.232], [-11.587, 0.282, 16.247], [-8.689, 3.008, 16.188], [-4.337, 4.412, 17.644], [-1.436, 1.663, 17.641], [-10.145, 4.382, 17.694], [-7.248, 1.669, 17.593], [-4.344, 1.669, 17.651], [-1.434, 4.393, 17.703], [-10.146, 1.662, 17.66], [-7.248, 4.408, 17.628], [-8.705, 0.289, 19.072], [-5.79, 3.039, 19.06], [-2.879, 0.316, 19.088], [-11.608, 3.015, 19.127]]}}, {"contact_face": "(112)", "contact_strains_percent": [-1.9, -5.2], "area_angstrom2": 42.3, "formula": "Al31P28Pt28Si12", "electron_barrier_eV": 0.98, "hole_barrier_eV": 1.28, "interface_energy_J_per_m2": 0.26, "rough_electron_barriers_at_the_semiconductors_upper_and_lower_faces_from_the_field_in_its_middle_eV": [0.68, 1.28], "k_mesh": [4, 4, 1], "largest_force_eV_per_angstrom": 0.076, "relaxation_settled": true, "thickest_mixed_layer_angstrom": 0.1, "contact_atoms": 40, "contact_atoms_over_3.6_angstrom_from_the_semiconductors": 27, "structure_from_the_learned_potential": {"lattice_angstrom": [[3.869, 5.472, 0.0], [-3.869, 5.472, 0.0], [-0.029, -1.217, 42.644]], "species": ["Si", "Si", "Pt", "Pt", "Pt", "Pt", "Si", "Si", "Pt", "Pt", "Pt", "Pt", "Al", "Al", "Al", "Al", "P", "P", "P", "P", "Al", "Al", "Al", "Al", "P", "P", "Al", "P", "Al", "P", "Al", "P", "Al", "P", "Al", "P", "Al", "P", "Al", "P", "Al", "P", "Al", "P", "Al", "P", "Al", "P", "Al", "P", "Al", "P", "Al", "P", "P", "P", "Al", "Al", "Al", "P", "P", "Al", "Al", "Al", "P", "P", "P", "P", "Al", "Al", "Pt", "Pt", "Pt", "Pt", "Al", "Pt", "Pt", "Pt", "Pt", "Si", "Si", "Pt", "Pt", "Si", "Si", "Pt", "Pt", "Pt", "Pt", "Si", "Si", "Pt", "Pt", "Pt", "Pt", "Si", "Si", "Pt", "Pt"], "cartesian_positions_angstrom": [[-1.905, 5.708, -16.77], [1.964, 5.708, -16.77], [0.029, 9.768, -16.912], [0.029, 4.296, -16.913], [0.031, 7.06, -16.905], [0.031, 1.589, -16.905], [0.019, 2.875, -14.883], [0.019, 8.346, -14.882], [-1.911, 4.382, -14.734], [1.958, 4.382, -14.734], [-1.921, 7.096, -14.057], [1.948, 7.096, -14.057], [0.022, 5.462, -13.367], [0.022, 10.934, -13.367], [-1.923, 8.195, -11.785], [1.947, 8.195, -11.785], [0.013, 4.085, -11.475], [0.013, 9.556, -11.475], [1.944, 6.855, -9.746], [-1.926, 6.855, -9.746], [0.009, 5.497, -9.617], [0.009, 10.969, -9.617], [1.941, 8.216, -7.786], [-1.928, 8.216, -7.786], [0.007, 9.582, -7.706], [0.007, 4.11, -7.706], [-3.866, 5.484, -5.793], [-1.931, 6.853, -5.822], [0.003, 5.484, -5.793], [1.938, 6.853, -5.822], [1.935, 2.736, -3.869], [0.0, 9.576, -3.869], [1.935, 8.208, -3.869], [0.0, 4.104, -3.869], [-3.869, 5.472, -1.935], [-1.935, 6.84, -1.935], [0.0, 5.472, -1.935], [1.935, 6.84, -1.935], [1.935, 2.736, 0.0], [0.0, 9.576, 0.0], [-1.935, 2.736, 0.0], [0.0, 4.104, 0.0], [-3.869, 5.472, 1.935], [-1.935, 6.84, 1.935], [0.0, 5.472, 1.935], [1.935, 6.84, 1.935], [-1.935, 8.208, 3.869], [0.0, 9.576, 3.869], [-1.935, 2.736, 3.869], [0.0, 4.104, 3.869], [-3.874, 5.452, 5.82], [-1.948, 6.829, 5.794], [-0.005, 5.475, 5.801], [1.938, 6.829, 5.794], [-0.009, 4.128, 7.757], [-0.009, 9.535, 7.773], [-1.969, 8.204, 7.709], [1.95, 8.204, 7.71], [-0.014, 5.548, 9.672], [-1.995, 6.817, 9.624], [1.968, 6.816, 9.626], [-0.014, 10.868, 9.742], [-2.045, 8.234, 11.484], [2.009, 8.232, 11.488], [-0.018, 4.253, 11.629], [-0.017, 9.451, 11.717], [1.091, 1.712, 13.488], [-1.124, 1.714, 13.492], [-0.017, 4.513, 14.046], [-0.018, 9.902, 14.084], [-1.998, 5.787, 15.16], [1.955, 5.788, 15.16], [1.842, 3.102, 15.217], [-1.882, 3.101, 15.22], [-0.021, 7.215, 15.243], [-0.015, 0.399, 17.32], [-0.014, 3.068, 17.368], [-0.014, 5.845, 17.371], [-0.014, 8.563, 17.394], [1.922, 4.47, 17.324], [-1.95, 4.47, 17.326], [-1.947, 3.115, 19.468], [1.928, 3.115, 19.468], [-0.009, 1.726, 19.409], [-0.009, 7.199, 19.442], [-1.943, 5.812, 19.453], [1.925, 5.812, 19.452], [-0.005, 0.382, 21.536], [-0.004, 5.852, 21.549], [-1.939, 4.464, 21.556], [1.93, 4.464, 21.556], [-0.004, 3.074, 21.549], [-0.004, 8.547, 21.564], [1.935, 8.591, 23.66], [1.932, 3.119, 23.66], [-0.001, 1.725, 23.657], [-0.001, 7.196, 23.664], [-1.937, 5.809, 23.63], [1.937, 5.809, 23.63]]}, "structure_relaxed_in_r2scan": {"lattice_angstrom": [[3.869, 5.472, 0.0], [-3.869, 5.472, 0.0], [-0.039, -1.264, 42.671]], "species": ["Si", "Si", "Pt", "Pt", "Pt", "Pt", "Si", "Si", "Pt", "Pt", "Pt", "Pt", "Al", "Al", "Al", "Al", "P", "P", "P", "P", "Al", "Al", "Al", "Al", "P", "P", "Al", "P", "Al", "P", "Al", "P", "Al", "P", "Al", "P", "Al", "P", "Al", "P", "Al", "P", "Al", "P", "Al", "P", "Al", "P", "Al", "P", "Al", "P", "Al", "P", "P", "P", "Al", "Al", "Al", "P", "P", "Al", "Al", "Al", "P", "P", "P", "P", "Al", "Al", "Pt", "Pt", "Pt", "Pt", "Al", "Pt", "Pt", "Pt", "Pt", "Si", "Si", "Pt", "Pt", "Si", "Si", "Pt", "Pt", "Pt", "Pt", "Si", "Si", "Pt", "Pt", "Pt", "Pt", "Si", "Si", "Pt", "Pt"], "cartesian_positions_angstrom": [[-1.908, 5.736, -16.735], [1.961, 5.736, -16.735], [0.025, 9.787, -16.91], [0.025, 4.312, -16.908], [0.027, 7.073, -16.95], [0.027, 1.603, -16.95], [0.012, 2.812, -14.878], [0.012, 8.285, -14.882], [-1.917, 4.365, -14.766], [1.953, 4.365, -14.765], [-1.926, 7.095, -13.998], [1.941, 7.095, -13.998], [0.014, 5.446, -13.386], [0.014, 10.919, -13.39], [-1.927, 8.2, -11.758], [1.942, 8.2, -11.758], [0.008, 4.081, -11.481], [0.008, 9.554, -11.483], [1.941, 6.851, -9.739], [-1.928, 6.851, -9.739], [0.006, 5.492, -9.616], [0.006, 10.964, -9.617], [1.939, 8.214, -7.784], [-1.93, 8.214, -7.784], [0.004, 9.58, -7.711], [0.004, 4.108, -7.711], [-3.867, 5.481, -5.796], [-1.932, 6.852, -5.82], [0.002, 5.481, -5.796], [1.937, 6.852, -5.82], [1.935, 2.736, -3.869], [0.0, 9.576, -3.869], [1.935, 8.208, -3.869], [0.0, 4.104, -3.869], [-3.869, 5.472, -1.935], [-1.935, 6.84, -1.935], [0.0, 5.472, -1.935], [1.935, 6.84, -1.935], [1.935, 2.736, 0.0], [0.0, 9.576, 0.0], [-1.935, 2.736, 0.0], [0.0, 4.104, 0.0], [-3.869, 5.472, 1.935], [-1.935, 6.84, 1.935], [0.0, 5.472, 1.935], [1.935, 6.84, 1.935], [-1.935, 8.208, 3.869], [0.0, 9.576, 3.869], [-1.935, 2.736, 3.869], [0.0, 4.104, 3.869], [-3.873, 5.451, 5.822], [-1.945, 6.832, 5.798], [-0.004, 5.472, 5.803], [1.938, 6.832, 5.798], [-0.006, 4.132, 7.76], [-0.006, 9.539, 7.775], [-1.966, 8.203, 7.717], [1.954, 8.202, 7.717], [-0.008, 5.55, 9.672], [-1.992, 6.814, 9.633], [1.975, 6.814, 9.633], [-0.008, 10.862, 9.749], [-2.045, 8.233, 11.493], [2.024, 8.233, 11.493], [-0.01, 4.255, 11.62], [-0.01, 9.43, 11.716], [1.079, 1.706, 13.492], [-1.099, 1.707, 13.492], [-0.01, 4.561, 14.041], [-0.01, 9.885, 14.088], [-1.994, 5.802, 15.182], [1.975, 5.803, 15.182], [1.842, 3.116, 15.223], [-1.86, 3.116, 15.224], [-0.01, 7.229, 15.248], [-0.008, 0.389, 17.337], [-0.008, 3.078, 17.384], [-0.008, 5.852, 17.371], [-0.008, 8.563, 17.407], [1.926, 4.47, 17.313], [-1.943, 4.472, 17.314], [-1.943, 3.108, 19.463], [1.928, 3.108, 19.463], [-0.008, 1.719, 19.408], [-0.008, 7.197, 19.464], [-1.939, 5.811, 19.434], [1.923, 5.811, 19.434], [-0.009, 0.378, 21.524], [-0.009, 5.849, 21.547], [-1.944, 4.462, 21.552], [1.926, 4.462, 21.552], [-0.009, 3.076, 21.549], [-0.009, 8.55, 21.571], [1.928, 8.598, 23.688], [1.92, 3.126, 23.688], [-0.01, 1.72, 23.661], [-0.01, 7.19, 23.674], [-1.949, 5.809, 23.612], [1.928, 5.809, 23.613]]}}], "notes_on_the_results": {"notes": ["in 1 of its 3 cells the two crystals have mixed, so the interface isn't abrupt: the barrier there is that of the mixed layer found, and not of the contact's own crystal and face, and the interface energy includes the heat of that reaction, as far as this thin cell and short search let it go", "the search could add or remove atoms at the chemical potentials given, as if from a reservoir, and the interface energy includes what that gained; had the two crystals been their only source, with pure elements left over, the same cells would give 1.43 J/m², or less if those elements reacted in turn", "the learned potential has this contact's own cell up to 4% from r²SCAN's, so its choice of cells, and the strain energy that the interface energy rests on, are less sure"]}, "run_times": ["structure search with the learned potential PET-MAD, 4 runs (99 to 146 atoms): 406 to 795 s each on 16 vCPUs (AMD EPYC, Intel Xeon).", "r²SCAN relaxation in our DFT code, 3 runs (99 to 138 atoms): 41 to 124 s each on 16 vCPUs (AMD EPYC, Intel Xeon).", "r²SCAN single point in our DFT code (138 atoms): 346 s on 16 vCPUs (AMD EPYC).", "r²SCAN single point in our DFT code, 2 runs (99 to 134 atoms): 60 to 93 s each on 16 vCPUs (AMD EPYC)."]}